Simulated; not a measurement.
{"formula": "TiBO3", "space_group": "C2/c", "property": "electric field gradients and quadrupole couplings", "method": {"name": "r²SCAN+U (U = 1.4 eV on Ti)", "program": "dft", "known_error": "In our tests on 74 crystals, none a known magnet or with a U, 83 quadrupole couplings lay typically 10% from the measured ones, but small ones can be far off, and in four salts with nearly degenerate d orbitals Fe's Mössbauer splittings were mostly 1.6 to 3 times too large."}, "notes": ["The gradients are for atoms at rest. Vzz is the tensor's principal value of largest size. A coupling is the size of eQVzz/h, for the isotope's tabulated quadrupole moment Q (Stone, IAEA, INDC(NDS)-0833, 2021). A site's number counts its element's sites in the structure's order.", "The gradients are those of the magnetic state, whose order, uneven filling of the orbitals or slight distortion can give a site a gradient or an asymmetry that the structure's symmetry forbids. Where it makes a site's atoms differ, the largest is given. An NQR line leaves out the hyperfine field of that order, which would split it.", "The remaining notes are on the crystal's structure and ground state.", "r²SCAN+U can choose the wrong magnetic order, or give one to a crystal that really has none.", "A U can give moments to a compound with one d electron that really has none, as it does the metal SrVO₃, and VO₂, whose ions really pair.", "With a U, an order of the d orbitals can distort a crystal far more than it really does."], "caution": "The crystal's structure or ground state is in some doubt; see the notes after the results.", "values": {"sites": {"Ti": {"Vzz_1e21_V_per_m2": 7.38, "asymmetry": 0.33, "isotope": "49Ti", "quadrupole_coupling_size_MHz": 44.1, "highest_NQR_line_MHz": 9.34}, "B": {"Vzz_1e21_V_per_m2": 2.8, "asymmetry": 0.01, "Vzz_axis": "at 90° to its shortest bond (to O)", "isotope": "11B", "quadrupole_coupling_size_MHz": 2.75, "highest_NQR_line_MHz": 1.38}, "O1": {"Vzz_1e21_V_per_m2": -6.59, "asymmetry": 0.64, "isotope": "17O", "quadrupole_coupling_size_MHz": 4.08, "highest_NQR_line_MHz": 1.15}, "O2": {"Vzz_1e21_V_per_m2": -5.83, "asymmetry": 0.76, "isotope": "17O", "quadrupole_coupling_size_MHz": 3.61, "highest_NQR_line_MHz": 0.993}}}, "structure": {"cell": {"a": 8.184, "b": 4.633, "c": 5.675, "beta": 118.16}, "sites": [["Ti", "4c", 0.25, 0.25, 0], ["B", "4e", 0, 0.2503, 0.25], ["O", "4e", 0, 0.5468, 0.25], ["O", "8f", 0.1458, 0.0997, 0.2514]], "relaxed_in": "r²SCAN+U (U = 1.4 eV on Ti)", "starting_structure": "a measured one from the Crystallography Open Database"}, "ground_state": {"method": "r²SCAN+U", "program": "dft", "energy_above_hull_meV_per_atom": 0, "magnetic_order": "ferromagnetic", "kind_of_order_is_decided_in_this_method": false}, "notes_on_the_results": {"notes": ["By Löwdin's projections, B's p orbital along the axis of Vzz holds 0.51 electrons, and the two across it 0.64 each on average. These counts move charge from anions to cations, so they compare only between sites with like neighbours, and to about 0.03 electron. So small an imbalance says little about the gradient.", "The remaining notes are on the crystal's structure and ground state.", "The crystal's relaxation began in space group R-3c with 10 atoms in the primitive cell, and didn't keep that symmetry.", "The magnetic order is undecided, since the lowest states are too close to rank with confidence.", "The gap depends on the order: in r²SCAN+U and on the same k-points, another state, with opposed spins and no net moment, has a gap that is 0.28 eV wider.", "The electrons with a U may settle in several states, and this is the lowest that a search found in this cell."]}, "run_times": {"this_property": ["r²SCAN+U single point with electric field gradients (10 atoms, 400 k-points, spin-polarised): 17 s on 16 vCPUs (AMD EPYC).", "r²SCAN+U single point (10 atoms, 400 k-points, spin-polarised): 16 s on 16 vCPUs (AMD EPYC).", "Together these used 8.8 vCPU-minutes."]}}